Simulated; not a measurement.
{"formula": "CaMg(AsO4)F", "space_group": "C2/c", "property": "spin–orbit splittings at the band edges", "method": {"name": "r²SCAN with spin–orbit coupling", "program": "dft", "known_error": "In our tests on 11 semiconductors with no atom heavier than tellurium, r²SCAN's split-off energies were typically 5% under the measured ones (in Carrier and Wei, arXiv:cond-mat/0403409), while its gaps are usually too narrow, and its spin splittings have had only one test against measurement (Sakano et al., arXiv:1205.3005)."}, "notes": ["The bands, and so the gap, were made self-consistent with spin–orbit coupling, with no atom moved.", "The crystal has an inversion, which with time reversal keeps every level twofold, so no band's spins are split.", "The remaining notes are on the crystal's structure and ground state.", "The gap in r²SCAN is typically 20 to 30% too narrow, by our tests."], "values": {"r²SCAN_gap_without_the_coupling_eV": 5.11, "r²SCAN_gap_with_the_coupling_eV": 5.11, "valence_top_at": "Γ", "conduction_bottom_at": "Γ", "valence_spin_splitting_meV": 0, "valence_spin_splitting_coefficient_α_eV_Å": 0, "conduction_spin_splitting_meV": 0, "conduction_spin_splitting_coefficient_α_eV_Å": 0}, "structure": {"cell": {"a": 6.698, "b": 8.944, "c": 7.066, "beta": 113.42}, "sites": [["Ca", "4e", 0, 0.3322, 0.25], ["Mg", "4a", 0, 0, 0], ["As", "4e", 0, 0.6787, 0.25], ["O", "8f", 0.1133, 0.2151, 0.6203], ["O", "8f", 0.179, 0.4379, 0.9231], ["F", "4e", 0, 0.0818, 0.25]], "relaxed_in": "r²SCAN", "starting_structure": "a measured one from the Crystallography Open Database"}, "ground_state": {"method": "r²SCAN", "program": "dft", "energy_above_hull_meV_per_atom": 0, "magnetic_order": "none"}, "notes_on_the_results": {"notes": ["Without the coupling, the valence edge at Γ has three levels within 120 meV. With it, the second pair of levels there lies 94 meV lower than the first, and the third 121 meV lower. The closest fit to one threefold level has a split-off energy of 14 meV. That doesn't count as a value, since unrelated levels can fit so small an energy by chance.", "Without the coupling, the conduction edge isn't a threefold level that lies clear of the other bands, so it gets no split-off energy."]}, "run_times": {"this_property": ["r²SCAN+SOC single point with band energies (16 atoms, 48 k-points, with a search for the band edges): 89 s on 16 vCPUs (AMD EPYC)."]}}